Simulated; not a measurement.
{"series": "Responses to fields and strains: ZrO2 with n Sc on cation sites and n F on anion sites, in a cell of 32 formula units, stress-free", "what_changes": "the number n", "about": "These values are gathered from the members' own records, and the series may have further members that aren't given here. A pair of members is compared in the methods that have both. The methods disagree on it if two put it in opposite orders, each by more than any stated margin, and it's otherwise too close to tell if one is within that margin. Signs are counted likewise. A percentage is null where the mean size is within the margin. Agreement between methods doesn't show that they're right.", "quantities": [{"quantity": "the polar phase's mean static permittivity", "methods_and_checks": ["DFT, for one domain at 0 K, from structures that the learned potential PET-MAD proposed. Each functional has its own relaxations. Against measurements, the static permittivity of stress-free cells in r²SCAN+rVV10 had errors of −31 to +145% (8 values) in HfO2 and its alloys and −11 to +27% (6 values) in ZrO2 and its alloys."], "members": [{"member": "n = 0 (Zr32O64)", "r²SCAN+rVV10": 25.0, "r²SCAN": 25.8, "PBEsol": 26.4, "LDA": 24.5, "HSE06": 24.8}, {"member": "n = 1 (Zr31ScO63F)", "r²SCAN+rVV10": 24.6, "r²SCAN": 25.4, "PBEsol": 25.9, "LDA": 24.1, "HSE06": 24.4}, {"member": "n = 2 (Zr30Sc2O62F2)", "r²SCAN+rVV10": 24.2, "r²SCAN": 24.9, "PBEsol": 25.5, "LDA": 23.8, "HSE06": 24.0}, {"member": "n = 4 (Zr28Sc4O60F4)", "r²SCAN+rVV10": 23.2, "r²SCAN": 23.9, "PBEsol": 24.6, "LDA": 22.9, "HSE06": 23.1}], "agreement": {"margin": 0.2, "all methods": {"on_each_member's_sign": {"agree": 4, "disagree": 0}, "on_each_pair's_order": {"agree": 6, "disagree": 0}}, "r²SCAN against r²SCAN+rVV10": {"on_each_member's_sign": {"agree": 4, "disagree": 0}, "on_each_pair's_order": {"agree": 6, "disagree": 0}, "mean_difference": 0.75, "mean_absolute_difference_as_percent_of_the_mean_size": 3.1, "mean_absolute_difference_in_changes_between_members_as_percent_of_their_mean_size": 6.9}, "PBEsol against r²SCAN+rVV10": {"on_each_member's_sign": {"agree": 4, "disagree": 0}, "on_each_pair's_order": {"agree": 6, "disagree": 0}, "mean_difference": 1.35, "mean_absolute_difference_as_percent_of_the_mean_size": 5.6, "mean_absolute_difference_in_changes_between_members_as_percent_of_their_mean_size": 6.9}, "LDA against r²SCAN+rVV10": {"on_each_member's_sign": {"agree": 4, "disagree": 0}, "on_each_pair's_order": {"agree": 6, "disagree": 0}, "mean_difference": -0.425, "mean_absolute_difference_as_percent_of_the_mean_size": 1.8, "mean_absolute_difference_in_changes_between_members_as_percent_of_their_mean_size": 12.1}, "HSE06 against r²SCAN+rVV10": {"on_each_member's_sign": {"agree": 4, "disagree": 0}, "on_each_pair's_order": {"agree": 6, "disagree": 0}, "mean_difference": -0.175, "mean_absolute_difference_as_percent_of_the_mean_size": 0.7, "mean_absolute_difference_in_changes_between_members_as_percent_of_their_mean_size": 5.2}}}, {"quantity": "the polar phase's e33, in C/m²", "methods_and_checks": ["DFT, for one domain at 0 K, from structures that the learned potential PET-MAD proposed. Each functional has its own relaxations. Signs are for an axis along the polarisation, as counted from the fluorite structure. This quantity wasn't checked against measurements in HfO2 or ZrO2."], "members": [{"member": "n = 0 (Zr32O64)", "r²SCAN+rVV10": -1.66, "r²SCAN": -1.48, "PBEsol": -1.56, "LDA": -1.78, "HSE06": -1.41}, {"member": "n = 1 (Zr31ScO63F)", "r²SCAN+rVV10": -1.58, "r²SCAN": -1.41, "PBEsol": -1.48, "LDA": -1.69, "HSE06": -1.34}, {"member": "n = 2 (Zr30Sc2O62F2)", "r²SCAN+rVV10": -1.51, "r²SCAN": -1.34, "PBEsol": -1.42, "LDA": -1.62, "HSE06": -1.29}, {"member": "n = 4 (Zr28Sc4O60F4)", "r²SCAN+rVV10": -1.33, "r²SCAN": -1.17, "PBEsol": -1.25, "LDA": -1.45, "HSE06": -1.13}], "agreement": {"margin": 0.015, "all methods": {"on_each_member's_sign": {"agree": 4, "disagree": 0}, "on_each_pair's_order": {"agree": 6, "disagree": 0}}, "r²SCAN against r²SCAN+rVV10": {"on_each_member's_sign": {"agree": 4, "disagree": 0}, "on_each_pair's_order": {"agree": 6, "disagree": 0}, "mean_difference": 0.17, "mean_absolute_difference_as_percent_of_the_mean_size": 11.2, "mean_absolute_difference_in_changes_between_members_as_percent_of_their_mean_size": 5.7}, "PBEsol against r²SCAN+rVV10": {"on_each_member's_sign": {"agree": 4, "disagree": 0}, "on_each_pair's_order": {"agree": 6, "disagree": 0}, "mean_difference": 0.0925, "mean_absolute_difference_as_percent_of_the_mean_size": 6.1, "mean_absolute_difference_in_changes_between_members_as_percent_of_their_mean_size": 6.6}, "LDA against r²SCAN+rVV10": {"on_each_member's_sign": {"agree": 4, "disagree": 0}, "on_each_pair's_order": {"agree": 6, "disagree": 0}, "mean_difference": -0.115, "mean_absolute_difference_as_percent_of_the_mean_size": 7.6, "mean_absolute_difference_in_changes_between_members_as_percent_of_their_mean_size": 3.8}, "HSE06 against r²SCAN+rVV10": {"on_each_member's_sign": {"agree": 4, "disagree": 0}, "on_each_pair's_order": {"agree": 6, "disagree": 0}, "mean_difference": 0.228, "mean_absolute_difference_as_percent_of_the_mean_size": 15.0, "mean_absolute_difference_in_changes_between_members_as_percent_of_their_mean_size": 16.0}}}, {"quantity": "the polar phase's d33 with its plane clamped, in pm/V", "methods_and_checks": ["DFT, for one domain at 0 K, from structures that the learned potential PET-MAD proposed. Each functional has its own relaxations. Signs are for an axis along the polarisation, as counted from the fluorite structure. This quantity wasn't checked against measurements in HfO2 or ZrO2."], "members": [{"member": "n = 0 (Zr32O64)", "r²SCAN+rVV10": -4.43, "r²SCAN": -3.9, "PBEsol": -4.29, "LDA": -4.76, "HSE06": -3.56}, {"member": "n = 1 (Zr31ScO63F)", "r²SCAN+rVV10": -4.22, "r²SCAN": -3.72, "PBEsol": -4.09, "LDA": -4.54, "HSE06": -3.41}, {"member": "n = 2 (Zr30Sc2O62F2)", "r²SCAN+rVV10": -4.05, "r²SCAN": -3.58, "PBEsol": -3.93, "LDA": -4.35, "HSE06": -3.3}, {"member": "n = 4 (Zr28Sc4O60F4)", "r²SCAN+rVV10": -3.6, "r²SCAN": -3.17, "PBEsol": -3.5, "LDA": -3.91, "HSE06": -2.95}], "agreement": {"margin": 0.05, "all methods": {"on_each_member's_sign": {"agree": 4, "disagree": 0}, "on_each_pair's_order": {"agree": 6, "disagree": 0}}, "r²SCAN against r²SCAN+rVV10": {"on_each_member's_sign": {"agree": 4, "disagree": 0}, "on_each_pair's_order": {"agree": 6, "disagree": 0}, "mean_difference": 0.482, "mean_absolute_difference_as_percent_of_the_mean_size": 11.8, "mean_absolute_difference_in_changes_between_members_as_percent_of_their_mean_size": 12.4}, "PBEsol against r²SCAN+rVV10": {"on_each_member's_sign": {"agree": 4, "disagree": 0}, "on_each_pair's_order": {"agree": 6, "disagree": 0}, "mean_difference": 0.122, "mean_absolute_difference_as_percent_of_the_mean_size": 3.0, "mean_absolute_difference_in_changes_between_members_as_percent_of_their_mean_size": 4.9}, "LDA against r²SCAN+rVV10": {"on_each_member's_sign": {"agree": 4, "disagree": 0}, "on_each_pair's_order": {"agree": 6, "disagree": 0}, "mean_difference": -0.315, "mean_absolute_difference_as_percent_of_the_mean_size": 7.7, "mean_absolute_difference_in_changes_between_members_as_percent_of_their_mean_size": 3.8}, "HSE06 against r²SCAN+rVV10": {"on_each_member's_sign": {"agree": 4, "disagree": 0}, "on_each_pair's_order": {"agree": 6, "disagree": 0}, "mean_difference": 0.77, "mean_absolute_difference_as_percent_of_the_mean_size": 18.9, "mean_absolute_difference_in_changes_between_members_as_percent_of_their_mean_size": 27.1}}}, {"quantity": "the tetragonal phase's mean static permittivity", "methods_and_checks": ["DFT, for one domain at 0 K, from structures that the learned potential PET-MAD proposed. Each functional has its own relaxations. Against measurements, the static permittivity of stress-free cells in r²SCAN+rVV10 had errors of −31 to +145% (8 values) in HfO2 and its alloys and −11 to +27% (6 values) in ZrO2 and its alloys."], "members": [{"member": "n = 0 (Zr32O64)", "r²SCAN+rVV10": 48.7, "r²SCAN": 56.8, "PBEsol": 51.5, "LDA": 40.2, "HSE06": 52.3}, {"member": "n = 1 (Zr31ScO63F)", "r²SCAN+rVV10": 50.0, "r²SCAN": 59.5, "PBEsol": 53.4, "LDA": 40.6, "HSE06": 55.5}, {"member": "n = 2 (Zr30Sc2O62F2)", "r²SCAN+rVV10": 48.6, "r²SCAN": 55.5, "PBEsol": 52.3, "LDA": 40.6, "HSE06": 52.1}, {"member": "n = 4 (Zr28Sc4O60F4)", "note": "In r²SCAN, PBEsol and HSE06 the tetragonal cell has distorted with the cell's own period, and only 50 to 57% of the Hf and Zr that could have eight bonds keep them. That can halve its permittivity. The other methods are in a less distorted form.", "r²SCAN+rVV10": 48.8, "r²SCAN": 36.7, "PBEsol": 37.5, "LDA": 41.4, "HSE06": 32.7}], "agreement": {"margin": 0.4, "all methods": {"on_each_member's_sign": {"agree": 4, "disagree": 0}, "on_each_pair's_order": {"agree": 0, "disagree": 4, "too_close_to_tell": 2}}, "r²SCAN against r²SCAN+rVV10": {"on_each_member's_sign": {"agree": 4, "disagree": 0}, "on_each_pair's_order": {"agree": 3, "disagree": 0, "too_close_to_tell": 3}, "mean_difference": 3.1, "mean_absolute_difference_as_percent_of_the_mean_size": 18.7, "mean_absolute_difference_in_changes_between_members_as_percent_of_their_mean_size": 1534.9}, "PBEsol against r²SCAN+rVV10": {"on_each_member's_sign": {"agree": 4, "disagree": 0}, "on_each_pair's_order": {"agree": 3, "disagree": 0, "too_close_to_tell": 3}, "mean_difference": -0.35, "mean_absolute_difference_as_percent_of_the_mean_size": 10.8, "mean_absolute_difference_in_changes_between_members_as_percent_of_their_mean_size": 1060.5}, "LDA against r²SCAN+rVV10": {"on_each_member's_sign": {"agree": 4, "disagree": 0}, "on_each_pair's_order": {"agree": 0, "disagree": 1, "too_close_to_tell": 5}, "mean_difference": -8.32, "mean_absolute_difference_as_percent_of_the_mean_size": 17.0, "mean_absolute_difference_in_changes_between_members_as_percent_of_their_mean_size": 151.2}, "HSE06 against r²SCAN+rVV10": {"on_each_member's_sign": {"agree": 4, "disagree": 0}, "on_each_pair's_order": {"agree": 3, "disagree": 0, "too_close_to_tell": 3}, "mean_difference": -0.875, "mean_absolute_difference_as_percent_of_the_mean_size": 14.6, "mean_absolute_difference_in_changes_between_members_as_percent_of_their_mean_size": 1509.3}}}, {"quantity": "the monoclinic phase's mean static permittivity", "methods_and_checks": ["DFT, for one domain at 0 K, from structures that the learned potential PET-MAD proposed. Each functional has its own relaxations. Against measurements, the static permittivity of stress-free cells in r²SCAN+rVV10 had errors of −31 to +145% (8 values) in HfO2 and its alloys and −11 to +27% (6 values) in ZrO2 and its alloys."], "members": [{"member": "n = 0 (Zr32O64)", "r²SCAN+rVV10": 19.8, "r²SCAN": 20.1, "PBEsol": 20.6, "LDA": 19.5, "HSE06": 19.2}, {"member": "n = 1 (Zr31ScO63F)", "r²SCAN+rVV10": 19.5, "r²SCAN": 19.8, "PBEsol": 20.3, "LDA": 19.2, "HSE06": 19.0}, {"member": "n = 2 (Zr30Sc2O62F2)", "r²SCAN+rVV10": 19.2, "r²SCAN": 19.6, "PBEsol": 20.1, "LDA": 18.9, "HSE06": 18.8}, {"member": "n = 4 (Zr28Sc4O60F4)", "r²SCAN+rVV10": 18.6, "r²SCAN": 19.0, "PBEsol": 19.5, "LDA": 18.3, "HSE06": 18.3}], "agreement": {"margin": 0.2, "all methods": {"on_each_member's_sign": {"agree": 4, "disagree": 0}, "on_each_pair's_order": {"agree": 4, "disagree": 0, "too_close_to_tell": 2}}, "r²SCAN against r²SCAN+rVV10": {"on_each_member's_sign": {"agree": 4, "disagree": 0}, "on_each_pair's_order": {"agree": 5, "disagree": 0, "too_close_to_tell": 1}, "mean_difference": 0.35, "mean_absolute_difference_as_percent_of_the_mean_size": 1.8, "mean_absolute_difference_in_changes_between_members_as_percent_of_their_mean_size": 10.3}, "PBEsol against r²SCAN+rVV10": {"on_each_member's_sign": {"agree": 4, "disagree": 0}, "on_each_pair's_order": {"agree": 5, "disagree": 0, "too_close_to_tell": 1}, "mean_difference": 0.85, "mean_absolute_difference_as_percent_of_the_mean_size": 4.4, "mean_absolute_difference_in_changes_between_members_as_percent_of_their_mean_size": 10.3}, "LDA against r²SCAN+rVV10": {"on_each_member's_sign": {"agree": 4, "disagree": 0}, "on_each_pair's_order": {"agree": 6, "disagree": 0}, "mean_difference": -0.3, "mean_absolute_difference_as_percent_of_the_mean_size": 1.6, "mean_absolute_difference_in_changes_between_members_as_percent_of_their_mean_size": 0.0}, "HSE06 against r²SCAN+rVV10": {"on_each_member's_sign": {"agree": 4, "disagree": 0}, "on_each_pair's_order": {"agree": 4, "disagree": 0, "too_close_to_tell": 2}, "mean_difference": -0.45, "mean_absolute_difference_as_percent_of_the_mean_size": 2.3, "mean_absolute_difference_in_changes_between_members_as_percent_of_their_mean_size": 25.6}}}]}